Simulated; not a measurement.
{"formula": "K5V3Cl12", "space_group": "P-62m", "property": "plasma frequency and Fermi velocity", "method": {"name": "r²SCAN+U+rVV10 (U = 1 eV on V)", "program": "The DFT code and BoltzTraP2 26.3.1", "known_error": "In our tests on 28 metals, its plasma frequencies missed the measured ones by 13% in the median and were mostly too high, most of all in the magnets Fe and FeSn, at 1.7 and 2.6 times the measured."}, "notes": ["BoltzTraP2 interpolated the bands from 130 irreducible k-points. The sums over the Fermi surface are at 300 K, without spin–orbit coupling. The plasma frequency is Drude's, unscreened. All electrons are taken to have one mean free path λ, which isn't calculated. Correlations that make electrons heavier are left out.", "These figures depend on the U, and this method can leave a real Mott insulator metallic.", "These are the figures of the magnetic order that is given, and can change much with that order.", "The remaining notes are on the crystal's structure and ground state.", "r²SCAN+U+rVV10 can choose the wrong magnetic order, or give one to a crystal that really has none."], "caution": "Some of these results are doubtful; see the notes after them.", "values": {"plasma_frequency_eV": 0.46, "rms_fermi_velocity_1e5_m_per_s": 0.74, "resistivity_times_mean_free_path_1e-16_ohm_m2": 178, "lowest_plasma_frequency_eV": 0.09, "highest_plasma_frequency_eV": 0.79, "resistivity_times_mean_free_path_along_best_axis_1e-16_ohm_m2": 61.4, "resistivity_times_mean_free_path_along_worst_axis_1e-16_ohm_m2": null, "spin_polarisation_of_current_percent": 100}, "structure": {"cell": {"a": 12.415, "c": 3.805}, "sites": [["K", "2c", "1/3", "2/3", 0], ["K", "3f", 0.2834, 0, 0], ["V", "3g", 0.6689, 0, 0.5], ["Cl", "3f", 0.5384, 0, 0], ["Cl", "3f", 0.803, 0, 0], ["Cl", "6k", 0.2145, 0.4411, 0.5]], "relaxed_in": "r²SCAN+U+rVV10 (U = 1 eV on V)", "starting_structure": "a calculated one from the Alexandria database"}, "ground_state": {"method": "r²SCAN+U+rVV10", "program": "dft", "energy_above_hull_meV_per_atom": 15, "magnetic_order": "ferromagnetic", "kind_of_order_is_decided_in_this_method": false}, "notes_on_the_results": {"notes": ["The plasma frequency is 0.09 eV in the ab plane and 0.79 along c, with a root mean square of 0.46.", "The resistivity times λ is 3600 × 10⁻¹⁶ Ω m² in the ab plane and 61.4 along c, with a harmonic mean of 178. A product of over 999 isn't given as a value, since it is only rough, and the k-mesh's noise can make it far too low.", "The mean plasma frequency is 0.46 eV for the majority spin and 0.00 eV for the minority spin, which add in squares. In these sums the two spins have 0.38 and 0.00 states per eV and atom. With one relaxation time, the current's spin polarisation is 100%, in favour of the majority spin.", "A plasma frequency under 0.2 eV may be mostly the k-mesh's noise.", "The remaining notes are on the crystal's structure and ground state.", "The magnetic order is undecided, since the lowest states are too close to rank with confidence.", "The crystal comes out as a metal with its U, which suits insulators: a U favours moments, and an order of charges or orbitals that would open a gap can be missed."]}, "run_times": {"this_property": ["r²SCAN+U+rVV10 single point with band energies, 5 runs (20 atoms, 208 k-points, spin-polarised): from 37 s (bands at 28 k-points) to 2.6 min (bands at 320 k-points) on 16 vCPUs (AMD EPYC), summing to 7.8 min.", "BoltzTraP2, band interpolation and Boltzmann transport, 3 runs (20 atoms, 5 bands): from 2 s (28 irreducible k-points) to 2 s (130 irreducible k-points) on 4 vCPUs (Intel Xeon), summing to 6 s.", "Together these used 2.1 vCPU-hours."]}}